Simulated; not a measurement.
{"formula": "NaAcTiO4", "space_group": "P4/nmm", "property": "relaxed structure and formation energy", "method": {"name": "r²SCAN", "program": "dft", "known_error": "On oxides and halides in our tests, it missed measured formation enthalpies by 0.07 eV per atom and volumes by 1% on average."}, "notes": ["A learned potential took the relaxation's first steps, and DFT finished it. No distortion of lower symmetry was looked for, except any that an order of spins or orbitals brings, so the crystal may be unstable against one.", "The values with spin–orbit coupling rest on a further run, with no atom moved. All the others leave it out.", "The hull is built from a list of measured and predicted phases of these elements, in the same method. Most of those were relaxed by a learned potential and then loosely by DFT, which in a few left the potential's cell as it was.", "In our tests the cohesive energies of 22 transition metals missed by 0.4 eV per atom on average, and a compound carries its elements' errors in proportion.", "A label such as O1 counts that element's sites, in the structure's order.", "The formation energy is relative to bcc Na, fcc Ac, ω-Ti (lower in r²SCAN than its usual form) and O₂ molecules.", "Our list of phases has no other structure of this formula, so none was compared.", "Actinium has no stable isotope, so this crystal is radioactive.", "The gap in r²SCAN is typically 20 to 30% too narrow, by our tests."], "values": {"formation_energy_eV_per_atom": -3.217, "energy_above_hull_meV_per_atom": 5, "cohesive_energy_eV_per_atom": 6.17, "band_gap_eV": 2.96, "gap_is_direct": false, "least_direct_gap_eV": 3.16, "density_g_per_cm3": 6.21, "volume_Å3_per_atom": 13.82, "magnetic_order": "none", "formation_energy_with_spin_orbit_eV_per_atom": -3.215, "band_gap_with_spin_orbit_eV": 2.89, "least_direct_gap_with_spin_orbit_eV": 3.03, "dimensions_of_bonding": 3, "is_polar": false, "nearest_neighbours_Å": {"Ti–O": 1.73, "Na–O": 2.28, "Ac–O": 2.55}, "neighbours": {"Na": "9 O (1 at 2.28, 4 at 2.68 and 4 at 2.94 Å)", "Ac": "9 O (1 at 2.55, 4 at 2.63 and 4 at 2.74 Å)", "Ti": "6 O (1 at 1.73, 4 at 1.95 and 1 at 2.82 Å) [TiO₅ square pyramid]", "O1": "5 Ac (1 at 2.55 and 4 at 2.74 Å) and 1 Ti at 2.82 Å", "O2": "1 Ti at 1.73 Å and 5 Na (1 at 2.28 and 4 at 2.68 Å)", "O3": "2 Ti at 1.95 Å (152° apart), 2 Ac at 2.63 Å and 2 Na at 2.94 Å"}, "shortest_distances_of_other_pairs_Å": {"Na–Ti": 3.22, "Na–Na": 3.49, "Ac–Ti": 3.53, "Ac–Ac": 3.79, "Ti–Ti": 3.79}, "lowest_mixture_of_other_formulas": [{"formula": "Ac2TiO5", "space_group": "Pnma", "share_of_atoms": 0.571, "formation_energy_eV_per_atom": -3.641, "structure_is_by_analogy": true}, {"formula": "Na2TiO3", "space_group": "C2/c", "share_of_atoms": 0.429, "formation_energy_eV_per_atom": -2.663, "structure_is_from": "Alexandria"}], "energy_above_that_mixture_meV_per_atom": 5}, "structure": {"origin_choice": 2, "cell": {"a": 3.794, "c": 13.438}, "sites": [["Na", "2c", 0.25, 0.25, 0.0831], ["Ac", "2c", 0.25, 0.25, 0.3854], ["Ti", "2c", 0.25, 0.25, 0.7848], ["O", "2c", 0.25, 0.25, 0.5749], ["O", "2c", 0.25, 0.25, 0.9135], ["O", "4f", 0.75, 0.25, 0.2501]], "relaxed_in": "r²SCAN", "before_relaxation": {"source": "a guess, made by putting other elements into another crystal's structure, and relaxing or resizing it with learned potentials", "space_group": "P4/nmm", "origin_choice": 2, "cell": {"a": 3.797, "c": 13.339}, "sites": [["Na", "2c", 0.25, 0.25, 0.0823], ["Ac", "2c", 0.25, 0.25, 0.3873], ["Ti", "2c", 0.25, 0.25, 0.782], ["O", "2c", 0.25, 0.25, 0.5751], ["O", "2c", 0.25, 0.25, 0.9118], ["O", "4f", 0.75, 0.25, 0.2543]]}}, "notes_on_the_results": {"notes": ["Through its 9 O, Na shares faces with 4 Na, 1 Ac and 4 Ti, edges with 4 Na, and corners with 4 Na, 4 Ac and 1 Ti. Through its 9 O, Ac shares faces with 1 Na, 4 Ac and 4 Ti, edges with 4 Ac, and corners with 4 Na, 4 Ac and 1 Ti. Through its 6 O, Ti shares faces with 4 Na and 4 Ac, and corners with 1 Na, 1 Ac and 4 Ti (Ti–O–Ti 152°).", "The relaxed crystal is itself among the listed phases, one built by analogy with a form of NaPrTiO₄.", "No moments survive from a start with parallel spins.", "The band gap is indirect, from a point near k = (0.44, 0.44, 0.08) to Γ. The least direct gap lies at a point near k = (0.04, 0, 0). Here k is in the reciprocal axes of the conventional cell."]}, "run_times": {"relaxation_and_ground_state": ["The learned potential PET-MAD, first guess at the structure, which DFT may not use (14 atoms): 11 s on 4 vCPUs (Intel Xeon).", "r²SCAN single point, 3 runs (14 atoms): from 6 s (32 k-points) to 23 s (50 k-points, spin-polarised) on 4 vCPUs (Intel Xeon), summing to 45 s.", "r²SCAN relaxation (14 atoms, 50 k-points, 9 steps): 95 s on 4 vCPUs (Intel Xeon).", "r²SCAN single point with band energies, 2 runs (14 atoms, 50 k-points): 8 s (bands at 14 k-points) and 27 s (bands at 41 k-points) on 4 vCPUs (Intel Xeon).", "r²SCAN+SOC single point with band energies (14 atoms, 32 k-points, bands at 12 k-points): 40 s on 16 vCPUs (Intel Xeon).", "Together these used 23 vCPU-minutes."]}}